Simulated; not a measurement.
{"formula": "Pd9Sn2Sb", "space_group": "P4/mmm", "property": "optical response and colour of a metal", "method": {"name": "r²SCAN", "program": "dft", "known_error": "In our tests on 21 metals, its reflectance near 633 nm missed the measured one by 4 percentage points in the median, but by 19 to 28 in copper, TiN and AuAl₂, and in an earlier test by 38 in VN."}, "notes": ["The spectrum is that of independent particles, without local fields or spin–orbit coupling. The free electrons' damping isn't calculated, but taken as 0.1 eV. The transitions between bands are smeared by 0.1 eV, and their lifetimes, which would smooth peaks and dips, are left out.", "A reflectance is a flat surface's at normal incidence, and the colour is that of its mirror reflection in daylight. They and ε are means over polarisations. The film is free-standing and has that mean ε, and the sunlight is AM1.5G. The sphere is far smaller than the wavelength, and a value for a range is a mean over photon energy.", "The lowest plasmon is taken as the first energy at which ε₁ rises through zero with an ε₂ under 2, or under 5 if that zero is sharp. The strongest peak of energy loss can lie far higher. Over 8 eV ε₁ often grazes zero, so the plasmon can be many eV wide, and another zero could have counted. Its energy hasn't been tested against measurement."], "structure": {"cell": {"a": 4.009, "c": 12.008}, "sites": [["Pd", "1a", 0, 0, 0], ["Pd", "2e", 0, 0.5, 0.5], ["Pd", "2g", 0, 0, 0.3327], ["Pd", "4i", 0, 0.5, 0.1667], ["Sn", "2h", 0.5, 0.5, 0.3351], ["Sb", "1c", 0.5, 0.5, 0]], "relaxed_in": "r²SCAN", "starting_structure": "a calculated one from the Alexandria database"}, "values": {"unscreened_plasma_energy_of_free_electrons_eV": 3.0, "least_unscreened_plasma_energy_over_polarisations_eV": 2.61, "polarisation_of_plasmon_and_onset": "across c", "lowest_plasmon_eV": 21.21, "interband_onset_eV": null, "reflectance_percent": {"450 nm": 63, "550 nm": 66, "633 nm": 68, "650 nm": 67}, "permittivity_at_633_nm": {"ε1": -10, "ε2": 35}, "interband_ε2": {"0.5 eV": 32, "0.75 eV": 24, "1 eV": 36, "1.25 eV": 57, "1.5 eV": 50, "2 eV": 33, "3 eV": 11, "5 eV": 6.5}, "plasmonic_quality_−ε1/ε2_at_633_nm": 0.29, "colour_CIELAB": {"L*": 85, "a*": 1, "b*": 2, "C*": 3}, "sunlight_absorbed_by_an_opaque_piece_percent": 36, "daylight_through_a_10_nm_film_percent": 16, "width_of_hyperbolic_range_eV": 0.0, "absorption_of_a_small_sphere_in_water_um2_per_um3": {"400 to 700 nm": 13, "700 to 1350 nm": 2.6}, "mean_interband_ε2_from_800_to_2500_nm": 39}, "ground_state": {"method": "r²SCAN", "program": "dft", "energy_above_hull_meV_per_atom": 17, "magnetic_order": "none"}, "notes_on_the_results": {"notes": ["The free electrons' plasma energy is 3.00 eV (3.2 across c and 2.6 along c). The plasmon is given for light polarised across c, where the crystal conducts best. That polarisation's ε₁ first rises through zero at 0.57 eV, but with an ε₂ of 33 that is too damped to count as a plasmon. The lowest zero that is sharp, or has little loss, is the plasmon at 21.21 eV.", "Up to 8 eV, the mean ε₂ of the transitions between bands has a local peak of 58 at 1.3 eV. For light polarised across c, the ε₂ of the transitions between bands is already over 1 at 0.3 eV, the lowest energy that is looked at, so no onset is given. A clear window, in which it stays under 1 just above the plasmon, is looked for only where the plasmon lies under 5 eV.", "The absorption of a small sphere of it in water has no strong, clear peak between 0.5 and 5 eV, but rises to 69 μm² per μm³ by 5 eV. The sphere's plasmon needs ε₁ near −3.5 and a small ε₂.", "From 4.66 eV to 4.83 eV, ε₁ is negative for one polarisation and positive for another, and that is the widest of several such stretches. But to count as hyperbolic it has to be larger in size than ε₂ in both, and no such range is 0.05 eV wide. Within that stretch it comes nearest at 4.72 eV, where ε is −0.08 + 6.8i across c and 0.08 + 6.7i along c."]}, "run_times": {"this_property": ["r²SCAN single point with independent-particle optics (12 atoms, 324 k-points, 162-point k-mesh for the optics, 209 bands, k·p interpolation between the k-points): 2.5 min on 4 vCPUs (AMD EPYC)."]}}